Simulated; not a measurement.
{"material": "amorphous Hf₉₃Zr₇ oxide", "family": "amorphous high-κ oxides", "design": {"base": "Hf", "second": "Zr", "second_percent": 7, "third": null, "third_percent": 0, "fourth": null, "fourth_percent": 0, "nitrogen": 0}, "nominal_atomic_percent": {"Hf": 31.0, "O": 66.67, "Zr": 2.33}, "method": "One cell of this glass, which learned potentials quenched from the melt and DFT then relaxed. One cell's values scatter about the glass's. Springs kept the hot anions from pairing. So fast a quench leaves more disorder than a real glass has, and the composition may really crystallise or unmix. VASP then calculated the cells in r²SCAN+rVV10 at one k-point, without spin. A cell counts as relaxed if no force is over 0.15 eV/Å. A learned potential proposes how the ions follow a strain or a field, and directions in which it slides are pinned. That can leave one cell's modulus a fifth too high. The moduli are Voigt's averages, an upper bound. Neighbours are counted within 1.32 times the cation's usual distance to its three nearest anions, and their means are over the cations. The mean bond length averages each kind of bond's median. The formation energy is from the elements' crystals and molecules, whose runs had their own cutoff and k-meshes, with no correction. The electrons' responses are plain r²SCAN's. The spectrum is of independent electrons on a finer mesh, with the empty bands raised by HSE06's shift. Tauc's line is fitted where α is 30,000 to 200,000 per cm, and no gap is given where it ends well below the cells' lowest transitions. The index is at 633 nm, from ε∞ in a finite field, with that spectrum's dispersion.", "check_against_measurements": {"summary": "Against measurements on dense films and bulk glasses of oxides and oxynitrides, this method's mean error, and its root-mean-square error in a change, were: density 1% low and 5% (45 cases); Young's modulus 18% low and 21% (29 cases); index 1% high and 3% (34 cases); dielectric constant κ 3% low and 37% (76 cases); Tauc gap 13% low and 23% (31 cases, and 1 with no value). Over amorphous materials of all sorts, they were 1% high and 2% for 50 bond lengths, and 1% high and 13% for 53 coordination numbers. No formation energy or thermal conductivity was compared.", "properties": {"density": {"bar": "met", "least_change_taken_as_resolved": "12%"}, "Young's modulus": {"bar": "missed, with an error in a change of 21% (23% among films), against a bar of 11% and 64% for predicting no change", "least_change_taken_as_resolved": "26%"}, "refractive index": {"bar": "missed, with an error in a change of 4.1% among films, against a bar of 3.5% and 19% for predicting no change", "least_change_taken_as_resolved": "7%"}, "dielectric constant κ": {"bar": "missed, with an error in a change of 37% (45% among films), against a bar of 15% and 90% for predicting no change", "least_change_taken_as_resolved": "57%"}, "Tauc gap": {"bar": "missed, with an error in a change of 23%, against a bar of 9% and 39% for predicting no change", "least_change_taken_as_resolved": "26%"}, "mean bond length": {"bar": "missed, with an error in a change of 2.7% among films, against a bar of 2% and 22% for predicting no change", "least_change_taken_as_resolved": "4%"}, "mean coordination number": {"bar": "missed, with an error in a change of 13% (15% among films), against a bar of 10% and 69% for predicting no change", "least_change_taken_as_resolved": "17%"}}}, "atoms_in_the_cell": {"Hf": 31, "O": 66, "Zr": 2}, "density_g_per_cm3": 9.455, "youngs_modulus_gpa": 148.121, "mean_coordination": 6.667, "mean_bond_length_angstrom": 2.111, "formation_energy_ev_per_atom": -3.722, "bulk_modulus_gpa": 144.68, "shear_modulus_gpa": 55.711, "failures": [], "structure_from_the_learned_potential": {"cubic_cell_side_angstrom": 10.628, "positions_angstrom": {"Hf": [[5.911, 10.098, 3.397], [2.673, 6.741, 4.625], [10.61, 4.84, 8.412], [8.015, 6.798, 3.112], [8.963, 1.514, 8.688], [1.048, 3.058, 4.801], [1.668, 4.751, 1.946], [1.075, 1.915, 0.204], [6.29, 9.778, 7.464], [4.22, 1.346, 5.692], [9.388, 10.007, 1.407], [4.366, 4.176, 0.151], [8.536, 7.412, 7.196], [8.38, 1.226, 5.503], [1.311, 1.467, 7.538], [0.35, 9.062, 8.626], [7.762, 4.592, 0.5], [3.197, 4.569, 7.6], [9.415, 2.873, 2.615], [9.67, 6.929, 0.285], [5.468, 6.715, 6.07], [2.44, 9.516, 2.159], [2.679, 6.952, 10.242], [4.359, 1.405, 8.856], [3.088, 8.696, 6.934], [8.59, 4.527, 5.495], [4.824, 7.224, 2.22], [6.72, 1.11, 0.501], [6.065, 6.976, 9.397], [5.788, 4.227, 3.767], [6.384, 3.781, 7.987]], "O": [[6.432, 5.59, 2.198], [8.127, 3.247, 6.987], [0.518, 9.524, 2.935], [1.644, 5.217, 3.946], [4.97, 7.993, 7.816], [7.745, 2.794, 1.494], [8.773, 10.194, 4.54], [9.586, 5.617, 6.834], [2.521, 3.377, 0.555], [9.159, 8.024, 2.062], [2.079, 7.962, 8.552], [2.383, 0.791, 1.415], [8.479, 0.427, 10.357], [5.684, 1.985, 7.264], [1.636, 10.115, 7.329], [4.604, 5.914, 4.134], [10.139, 8.898, 10.537], [7.938, 0.355, 7.367], [1.783, 5.284, 8.987], [4.447, 3.47, 8.887], [2.413, 1.314, 9.367], [5.856, 0.081, 9.397], [1.562, 8.229, 5.421], [6.957, 5.939, 7.654], [7.465, 10.279, 1.903], [8.992, 5.378, 1.957], [2.09, 2.949, 3.114], [10.236, 1.212, 1.544], [1.248, 3.936, 6.735], [5.088, 4.644, 6.588], [0.155, 3.572, 1.307], [6.19, 0.286, 5.303], [0.077, 0.422, 9.148], [10.038, 1.552, 6.761], [9.894, 8.89, 6.898], [4.818, 2.027, 0.196], [10.044, 1.837, 4.223], [6.184, 4.867, 9.951], [6.956, 8.2, 6.134], [4.105, 5.851, 9.172], [4.271, 8.234, 5.281], [7.638, 6.776, 0.096], [4.807, 7.542, 0.229], [9.316, 4.93, 9.957], [3.842, 0.336, 3.88], [3.209, 2.385, 7.235], [0.954, 6.28, 0.744], [4.503, 2.86, 4.446], [9.215, 7.247, 4.75], [1.957, 1.432, 5.481], [2.857, 7.578, 2.846], [4.528, 9.272, 2.162], [6.448, 8.046, 3.219], [4.237, 10.43, 7.235], [7.569, 3.0, 4.33], [7.419, 8.424, 8.62], [3.227, 6.347, 6.565], [0.072, 2.847, 9.047], [7.084, 5.649, 4.812], [7.43, 2.677, 9.544], [5.745, 1.194, 2.385], [9.977, 4.255, 4.158], [2.247, 8.754, 0.415], [10.059, 7.082, 8.832], [3.427, 5.68, 1.233], [4.855, 3.683, 2.079]], "Zr": [[10.308, 8.915, 4.736], [3.81, 1.903, 2.428]]}}, "structure_relaxed_by_dft": {"cubic_cell_side_angstrom": 10.595, "positions_angstrom": {"Hf": [[5.88, 10.044, 3.397], [2.663, 6.727, 4.606], [10.587, 4.83, 8.391], [7.992, 6.772, 3.112], [8.934, 1.504, 8.674], [1.052, 3.057, 4.781], [1.663, 4.74, 1.939], [1.06, 1.914, 0.221], [6.272, 9.758, 7.433], [4.185, 1.331, 5.659], [9.35, 9.968, 1.419], [4.353, 4.164, 0.142], [8.522, 7.387, 7.176], [8.338, 1.231, 5.494], [1.3, 1.477, 7.521], [0.358, 9.037, 8.616], [7.729, 4.57, 0.501], [3.201, 4.562, 7.571], [9.372, 2.864, 2.607], [9.637, 6.905, 0.293], [5.465, 6.709, 6.031], [2.432, 9.489, 2.151], [2.676, 6.936, 10.21], [4.34, 1.391, 8.821], [3.076, 8.667, 6.917], [8.575, 4.508, 5.466], [4.811, 7.187, 2.209], [6.687, 1.09, 0.511], [6.048, 6.961, 9.359], [5.762, 4.213, 3.759], [6.368, 3.768, 7.959]], "O": [[6.414, 5.584, 2.193], [8.094, 3.213, 6.936], [0.511, 9.501, 2.918], [1.674, 5.166, 3.953], [4.956, 7.976, 7.783], [7.713, 2.767, 1.477], [8.725, 10.161, 4.515], [9.549, 5.585, 6.819], [2.521, 3.362, 0.576], [9.143, 7.992, 2.073], [2.062, 7.905, 8.51], [2.368, 0.781, 1.394], [8.451, 0.425, 10.34], [5.667, 1.969, 7.24], [1.644, 10.088, 7.332], [4.585, 5.909, 4.109], [10.087, 8.87, 10.506], [7.916, 0.351, 7.35], [1.798, 5.236, 8.99], [4.45, 3.455, 8.848], [2.398, 1.359, 9.335], [5.84, 0.073, 9.368], [1.558, 8.217, 5.407], [6.934, 5.921, 7.633], [7.423, 10.215, 1.899], [8.96, 5.335, 1.967], [2.075, 2.917, 3.093], [10.192, 1.21, 1.561], [1.238, 3.92, 6.727], [5.084, 4.628, 6.531], [0.154, 3.565, 1.3], [6.161, 0.298, 5.286], [0.085, 0.43, 9.139], [10.004, 1.53, 6.75], [9.868, 8.876, 6.886], [4.802, 2.024, 0.193], [9.994, 1.845, 4.237], [6.162, 4.861, 9.916], [6.943, 8.188, 6.108], [4.102, 5.835, 9.115], [4.255, 8.225, 5.245], [7.609, 6.757, 0.11], [4.772, 7.513, 0.216], [9.281, 4.921, 9.925], [3.804, 0.316, 3.849], [3.206, 2.387, 7.202], [0.952, 6.263, 0.738], [4.478, 2.843, 4.414], [9.185, 7.222, 4.758], [1.952, 1.421, 5.467], [2.829, 7.545, 2.819], [4.518, 9.225, 2.135], [6.427, 8.013, 3.231], [4.225, 10.4, 7.209], [7.547, 3.006, 4.287], [7.406, 8.399, 8.593], [3.23, 6.335, 6.536], [0.054, 2.844, 9.022], [7.067, 5.635, 4.799], [7.401, 2.675, 9.507], [5.725, 1.181, 2.388], [9.968, 4.26, 4.134], [2.226, 8.744, 0.387], [10.041, 7.054, 8.804], [3.422, 5.66, 1.231], [4.86, 3.678, 2.061]], "Zr": [[10.27, 8.899, 4.728], [3.797, 1.904, 2.399]]}}, "run_times": ["melt and quench on the learned potential PET-MAD-S 1.6, 6 runs (99 to 102 atoms): 4,427 to 6,131 s each on 4 vCPUs (AMD EPYC).", "r²SCAN+rVV10 relaxation in VASP, 6 runs (99 to 102 atoms): 251 to 1,139 s each on 16 vCPUs (AMD EPYC, Intel Xeon).", "r²SCAN response to a field in VASP, 4 runs (99 to 102 atoms): 1,539 to 1,996 s each on 16 vCPUs (AMD EPYC, Intel Xeon).", "r²SCAN+rVV10 force constants in VASP, 4 runs (99 to 102 atoms): 534 to 603 s each on 16 vCPUs (AMD EPYC, Intel Xeon).", "r²SCAN+rVV10 elastic constants in VASP, 6 runs (99 to 102 atoms): 820 to 1,295 s each on 16 vCPUs (AMD EPYC, Intel Xeon).", "HSE06 levels in VASP, 4 runs (99 to 102 atoms): 173 to 233 s each on 16 vCPUs (AMD EPYC, Intel Xeon).", "r²SCAN optical spectrum in VASP, 4 runs (99 to 102 atoms): 512 to 530 s each on 16 vCPUs (AMD EPYC, Intel Xeon)."]}